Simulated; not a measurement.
{"formula": "AgAlTe2", "space_group": "I-42d", "property": "point defect", "of": {"defect": "interstitial Ag"}, "method": {"name": "r²SCAN+rVV10 supercell at one k-point, searched from several starting structures in PBEsol, corrected for its size, and set against HSE06's band edges", "program": "VASP 6.6.1, with our DFT code for the band edges and the permittivity, and pydefect 0.10.1 for the correction", "known_error": "This sort of defect wasn't checked systematically, but donors' levels deeper than 0.1 eV were 0.4 eV from measured ones on average, and anion vacancies' 0.6 eV; formation energies were 0.5 eV off for Schottky and Frenkel pairs, nearly all in halides, and a like calculation of neutral oxygen vacancies was 0.8 eV off."}, "notes": ["Charges from +3 to −3 were calculated, in a supercell of 48 atoms whose images lie 11.7 Å apart. There, at one mean-value k-point, away from Γ, VASP relaxed 13 defect structures with PBEsol, and then, with r²SCAN+rVV10, the best at each charge that the defect held. A relaxation stops, often at its first step in the second functional, once it is predicted to gain under 4 meV more in the first or 8 meV in the second, and that gain is counted. One that runs out of steps may have up to 50 meV left. The size correction (after Kumagai and Oba) uses a static permittivity of 9.3 to 9.4 by axis.", "Only its likeliest places were calculated, so a lower one may have been missed. Only the nearest neighbours are listed, so longer bonds may be left out.", "The remaining notes are on the crystal's structure and ground state.", "r²SCAN+rVV10 puts Cu's and Ag's filled d levels too high, so such a compound's gap is typically 0.6 to 1.1 eV too narrow, and can close.", "With spin–orbit coupling a gap in r²SCAN+rVV10 is usually too narrow, so it needn't be nearer the real one than the gap without."], "caution": "Some of these results are doubtful; see the notes after them.", "values": {"host_band_gap_eV": 2.12, "stable_charges": null, "transition_levels": [{"charges": "+1/0", "above_valence_band_eV": null, "below_conduction_band_eV": null}, {"charges": "0/-1", "above_valence_band_eV": null, "below_conduction_band_eV": null}], "formation_energy_with_fermi_level_at_valence_band_top_eV": {"+1": 0.13, "0": null, "-1": 3.71, "-2": 6.55}, "formation_energy_with_fermi_level_in_mid_gap_eV": null, "growth_for_these_energies": {"favours_the_defect": "most", "chemical_potentials_from_elements_at_0_K_eV": {"Ag": 0.0}, "in_equilibrium_with": ["elemental Ag"]}, "opposite_growth": {"chemical_potentials_from_elements_at_0_K_eV": {"Ag": -0.26}, "in_equilibrium_with": ["solid Al₂Te₃ from the Materials Project", "solid Al₂Te₅ from the Materials Project"], "adds_to_formation_energy_eV": 0.26}, "unpaired_electrons": {"+1": 0, "0": 1, "-1": 0}}, "structure": {"cell": {"a": 6.344, "c": 12.019}, "sites": [["Ag", "4a", 0, 0, 0], ["Al", "4b", 0, 0, 0.5], ["Te", "8d", 0.2706, 0.25, 0.125]], "relaxed_in": "r²SCAN+rVV10", "starting_structure": "a measured one from the Crystallography Open Database"}, "ground_state": {"method": "r²SCAN+rVV10", "program": "our DFT code", "energy_above_hull_meV_per_atom": 0, "magnetic_order": "none"}, "notes_on_the_results": {"notes": ["Aligned by the mean electrostatic potential, HSE06's valence-band top lies 0.31 eV below r²SCAN+rVV10's, and its conduction-band bottom 0.10 eV above r²SCAN+rVV10's, whose gap is 1.70 eV with the supercell's settings. These values leave out spin–orbit coupling, which narrows the ground state's gap by 0.16 eV. Unless it is said below, a deep level stays put while those edges move, so its depth changes by that edge's shift.", "The charges' crossing (+1/−1) lies 1.79 eV above the valence-band top.", "At a charge of +1, it has 2 Ag at 2.77 Å, 2 Al at 2.79 to 2.81 Å and 6 Te at 3.02 to 3.33 Å. At a charge of −1, it has 2 Al at 2.54 Å, 2 Ag at 2.75 Å and 1 Te at 2.92 Å. At a charge of 0 the defect has the localised electron. 33% of its orbital is on one Ag, with 16% in all on two Te nearby. The Ag's 6 bonds to Te, of 3.02 to 3.33 Å, change by between −0.23 and +0.47 Å. The Ag moves 0.25 Å relative to those neighbours.", "The following capture's numbers are only for information, and aren't settled, since the energy of one of its two charges isn't. At a charge of 0 the defect can capture a hole from the valence-band top, which frees 1.64 eV. The atoms then move, by 7.2 amu^½ Å in mass-weighted distance, and give 0.38 eV to phonons, so the emission peaks at 1.26 eV. Of that relaxation, 0.04 eV is the correction for the cell's size, mostly for the ions' polarisation beyond it. The motion and its forces are only those within the cell. By the forces that set off that motion, the phonons' mean energy is 23 meV, and so the Huang–Rhys factor is 17. That makes the band 0.22 eV wide at half its height in the cold, and 0.34 eV at 300 K. The two states' parabolas cross 1.0 eV up, which is the classical barrier to capture without light. Any error in HSE06's gap passes into these energies.", "At a charge of −3 at least one starting structure didn't settle, or rearranged the whole cell, and is left out. Where Ag has a partly filled d or f shell, its levels are less sure, since r²SCAN misplaces such a shell.", "At a charge of 0 the electron is loosely trapped. In our tests such ones came out up to 1.1 eV deeper than in HSE06, so that charge's energy and levels aren't settled. That charge may be the lowest in mid-gap, so the energy there isn't settled.", "These numbers aren't settled, and are only for information. The charges that came out stable are +1, 0 and −1. With the Fermi level at the valence-band top, the formation energy came out at 1.77 eV at a charge of 0. A localised carrier's energy is from an orbital of the distorted cell without it, and moves with its band edge from r²SCAN to HSE06. Counted from the valence-band top, the runs put the level (+1/0) at 1.64 eV and the level (0/−1) at 1.95 eV. In mid-gap the formation energy came out at 1.18 eV.", "With the Fermi level at the valence-band top, the formation energy is 9.50 eV at a charge of −3. By these runs that charge is never stable, and in a larger cell the defect may not keep it."]}, "run_times": {"this_property": ["Our DFT code, r²SCAN single point, 2 runs (8 atoms): 4 s (36 k-points) and 7 s (147 k-points) on 4 vCPUs (AMD EPYC).", "Our DFT code, r²SCAN single point with band energies, 3 runs (8 atoms): from 6 s (36 k-points, bands at 3 k-points) to 15 s (36 k-points, bands at 49 k-points) on 4 vCPUs (AMD EPYC), summing to 27 s.", "Our DFT code, HSE06 single point with band energies (8 atoms, 75 k-points, bands at 4 k-points): 1.8 min on 16 vCPUs (AMD EPYC).", "Our DFT code, r²SCAN DFPT Γ-point phonons, permittivity and Born charges with their ground state (8 atoms, 75 k-points, 6×6×6 k-mesh for the density and further k-points of its own for the field's response): 60 s on 16 vCPUs (AMD EPYC).", "pydefect, finite-size charge corrections, 20 runs: 2 to 3 s each on 4 vCPUs (Intel Xeon), summing to 43 s.", "Its runs, timed or not, include those on the perfect crystal, and any on an element, but not those behind its hull of competing phases."]}}